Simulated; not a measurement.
{"formula": "K2CdPdO4", "space_group": "P2/m", "property": "effective masses", "method": {"name": "r²SCAN without spin–orbit coupling or phonons, as the bare bands' conductivity masses, averaged over each edge's carriers at 300 K", "program": "The DFT code and BoltzTraP2 26.3.1"}, "notes": ["A carrier's mass is the harmonic mean over directions.", "The distance to the next band is the least at one k-point, among the states within 0.1 eV of the edge.", "Coordinates of k are in the reciprocal axes of the conventional cell.", "The remaining notes are on the crystal's structure and ground state.", "The gap of an oxide of Zn, Cd, In or tetravalent Sn in r²SCAN is often half the real one."], "caution": "Some of these results are doubtful; see the notes after them.", "structure": {"cell": {"a": 5.854, "b": 3.231, "c": 6.232, "beta": 108.53}, "sites": [["K", "1a", 0, 0, 0], ["K", "1e", 0.5, 0.5, 0], ["Cd", "1f", 0, 0.5, 0.5], ["Pd", "1g", 0.5, 0, 0.5], ["O", "2m", 0.2619, 0, 0.6818], ["O", "2n", 0.3081, 0.5, 0.322]], "relaxed_in": "r²SCAN", "starting_structure": "a calculated one from the Alexandria database"}, "values": {"electron_mass_mₑ": 3.6, "electron_masses_by_direction_mₑ": {"along b": 2.3, "at 5° from [101]": 2.7, "along [10−1]": 33}, "electron_density_of_states_mass_mₑ": 6.5, "effective_density_of_conduction_states_at_300_K_per_cm3": 4.1e+20, "conduction_bottom_at": "zone-boundary point k = (0, 0.5, 0)", "distance_to_the_next_conduction_band_eV": 0.92, "hole_mass_mₑ": 1.3, "hole_masses_by_direction_mₑ": {"along b": 0.72, "at 9° from a": 1.5, "at 9° from the normal to the ab plane": 4.7}, "hole_density_of_states_mass_mₑ": 1.6, "effective_density_of_valence_states_at_300_K_per_cm3": 5e+19, "valence_top_at": "zone-boundary point k = (0, 0, 0.5)", "distance_to_the_next_valence_band_eV": 0.96}, "ground_state": {"method": "r²SCAN", "program": "dft", "energy_above_hull_meV_per_atom": 25, "magnetic_order": "none"}, "notes_on_the_results": {"notes": ["The gap of these bands, 0.40 eV, is well under HSE06's with spin–orbit coupling, 1.61, so their edges may be other states than the real ones, or have other shapes."], "on_the_method": {"known_error": "We have no test on bands as narrow as its electrons', whose masses depend strongly on the functional, and whose real carriers often hop as small polarons."}}, "run_times": {"this_property": ["r²SCAN single point with band energies (8 atoms, 200 k-points, bands at 144 k-points): 12 s on 4 vCPUs (Intel Xeon).", "r²SCAN single point with band energies, 4 runs (8 atoms, 200 k-points): from 8 s (bands at 266 k-points) to 17 s (bands at 299 k-points) on 16 vCPUs (Intel Xeon), summing to 47 s.", "BoltzTraP2, band interpolation and Boltzmann transport (8 atoms, 2 bands, 669 irreducible k-points): 11 s on 4 vCPUs (AMD EPYC).", "Together these used 14 vCPU-minutes."]}}